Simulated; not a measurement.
{"formula": "Mn2Pd4GaSn", "space_group": "R-3m", "property": "phonon-limited electrical resistivity", "method": {"name": "An attempt at harmonic phonons and their coupling to each spin's electrons by linear response in PBEsol, without spin–orbit coupling, and then at the Boltzmann equation with the spins held as they came out, whose result our own script scales to the converged plasma energies", "program": "dft"}, "notes": ["Magnons and disorder of the spins are left out. They add to the resistivity and mix the two spins' currents, the more so the nearer the ordering temperature is, which isn't calculated here.", "These numbers are for spins that are held in order, which can itself make directions differ. If the real crystal orders only below 300 K, or not at all, then at 300 K its current isn't polarised, and any disordered moments may scatter more than the phonons do.", "It's in PBEsol since we don't run r²SCAN's linear response on magnets.", "The remaining notes are on the crystal's structure and ground state.", "r²SCAN can give a metal moments that are too large, or that the real one lacks, and can choose the wrong order."], "caution": "Some of these results are doubtful; see the notes after them.", "structure": {"cell": {"a": 4.435, "c": 21.824}, "sites": [["Mn", "6c", 0, 0, 0.2503], ["Pd", "6c", 0, 0, 0.1191], ["Pd", "6c", 0, 0, 0.3714], ["Ga", "3a", 0, 0, 0], ["Sn", "3b", 0, 0, 0.5]], "relaxed_in": "r²SCAN", "starting_structure": "a calculated one, made by putting other elements into a structure from the Materials Project or the Crystallography Open Database and relaxing it with the learned potential PET-OMat"}, "values": {"resistivity_300K_microohm_cm": null}, "ground_state": {"method": "r²SCAN", "program": "dft", "energy_above_hull_meV_per_atom": 9, "magnetic_order": "ferromagnetic"}, "notes_on_the_results": {"notes": ["No value is given. In PBEsol it has an imaginary harmonic phonon, of 2.1i meV at q = (0.25, 0.25, 0) in the reciprocal axes of the cell that is given, but the energy's curvature along that mode is only −0.098 eV/Å². That is small enough to be an error of the meshes or the functional. In that phonon, Pd has 57% of the atoms' mean square displacement, Mn 18%, Ga 13% and Sn 12%. That displacement is 66% along c and 34% in the plane of a and b. Of the mean square motion between Pd and its nearest neighbours (Mn, Sn and Ga), 1% is along the bonds and the rest across them. There were 4 runs, in which the phonons' mesh, the k-points and the Fermi surface's mesh stood for supercells of the following widths. At 12, 37 and 99 Å, a calculated phonon was imaginary, at 1.9i meV. At 15, 29 and 116 Å, every phonon was real. At 18, 35 and 105 Å, a calculated phonon was imaginary, at 2.1i meV. At 18, 53 and 105 Å, the same happened. The last run that gave numbers is the one at 15, 29 and 116 Å.", "The run's numbers follow all the same. They may be far off.", "The DFT code relaxed the crystal again in PBEsol, starting from the ground state's magnetic order, where its volume is 3.3% smaller. The moments within its atoms' spheres are 8% below the ground state's, and its net moment is 8.23 μB per formula unit, against the ground state's 8.83. Linear response gave its harmonic phonons and their coupling to each spin's electrons, on a mesh that stands for a supercell 15 Å wide.", "With the spins held as they came out, the Boltzmann equation gives a perfect crystal 17.7 μΩ cm from phonons at 300 K, as the inverse of its mean conductivity. It is 17.2 in the plane of a and b, and 18.9 along c. The mean free path, weighted by the current, is 9.26 nm.", "Carriers, in PBEsol: those of the majority spin have a plasma energy of 4.82 eV and 0.19 states per eV per atom, with λ = 0.40 and λ_tr = 0.43. Those of the minority have a plasma energy of 2.46 eV and 0.24 states per eV per atom, with λ = 0.68 and λ_tr = 0.83. λ_tr counts each collision by how much it turns the current.", "By Ziman's formula, each spin's conductivity goes as its plasma energy squared over λ_tr. If only phonons scatter, and no collision flips a spin, the current's spin polarisation is then +76%.", "By Drude's formula, the resistivity is scaled from the plasma energies on the Fermi surface's mesh to the converged ones. On half as many points along each axis of that mesh, it differs by up to 3%. For any spin that carries much of the current, the full mesh's density of states is within 3% of the converged one. These numbers are from the run at 15, 29 and 116 Å."], "on_the_method": {"known_error": "It leaves out magnons and disorder of the spins, and in our tests it gave 0.24 to 0.79 times the measured resistivities of seven magnets that are ordered at 300 K, and Fe's current a polarisation of 21%, against 77% measured in a film (arXiv:2412.20531). Those runs had passed the checks that this one failed."}}, "run_times": {"this_property": ["PBEsol single point, 2 runs (8 atoms, spin-polarised): 4 s (108 k-points) and 15 s (864 k-points) on 4 vCPUs (AMD EPYC).", "PBEsol relaxation (8 atoms, 338 k-points, spin-polarised, 6 steps): 11 s on 16 vCPUs (Intel Xeon).", "PBEsol DFPT electron–phonon coupling with its ground state and Boltzmann resistivity, stopped early after an imaginary phonon, 3 runs (8 atoms, spin-polarised): from 35 min (432 k-points, 16-point q-mesh) to 86 min (864 k-points, 32-point q-mesh) on 60 vCPUs (Intel Xeon), summing to 2.6 h.", "PBEsol DFPT electron–phonon coupling with its ground state and Boltzmann resistivity (8 atoms, 200 k-points, 25-point q-mesh, 12,800-point fine k- and q-mesh, spin-polarised): 53 min on 60 vCPUs (Intel Xeon).", "Together these used 212 vCPU-hours."]}}